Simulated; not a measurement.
{"formula": "La4Cu4O4SeS3", "space_group": "P4mm", "property": "piezoelectric response", "method": {"name": "r²SCAN, from the Berry phases and stresses of strained cells, the Born charges and the vibrations at Γ, at 0 K", "program": "dft", "known_error": "In our tests of r²SCAN on three crystals like wurtzite, d₃₃ was 2 to 20% from the measured one, and a soft crystal's coefficients, or those whose electrons' and atoms' parts largely cancel, can be much further off."}, "notes": ["The coefficients are the independent ones of one domain, in Voigt's notation, with x along a and y in the plane of a and b. e is for a held strain, and d for a free crystal. Both change sign in the inverted crystal.", "The remaining notes are on the crystal's structure and ground state.", "r²SCAN binds monovalent Cu in oxides too weakly against divalent Cu and the metal, by about 0.1 eV for each Cu atom in our test against measurement. So it makes Cu₂O unstable against CuO and Cu, though the real one is stable.", "r²SCAN puts Cu's and Ag's filled d levels too high, so such a compound's gap is typically 0.6 to 1.1 eV too narrow, and can close."], "caution": "Some of these results are doubtful; see the notes after them.", "structure": {"cell": {"a": 5.662, "c": 8.597}, "sites": [["La", "1a", 0, 0, -0.0023], ["La", "1b", 0.5, 0.5, 0], ["La", "2c", 0.5, 0, 0.2916], ["Cu", "4d", 0.263, 0.263, 0.6541], ["O", "4d", 0.2499, 0.2499, 0.1451], ["Se", "1a", 0, 0, 0.4892], ["S", "1b", 0.5, 0.5, 0.4838], ["S", "2c", 0.5, 0, 0.8068]], "relaxed_in": "r²SCAN", "starting_structure": "a calculated one from the Materials Project"}, "values": {"largest_longitudinal_e_C_per_m2": 0.16, "largest_longitudinal_d_pC_per_N": 1.7, "largest_shear_d_pC_per_N": 4.1, "size_of_hydrostatic_d_pC_per_N": 0.8, "largest_longitudinal_g_mV_m_per_N": 9.7, "largest_thickness_coupling_k2_percent": 0.1, "largest_shear_thickness_coupling_k2_percent": 0.3, "largest_clamped_film_e31f_C_per_m2": 0.14, "largest_harvesting_figure_GPa": 0.1, "e_C_per_m2": {"e15": 0.15, "e31": 0.08, "e33": 0.06}, "d_pC_per_N": {"d15": 4.1, "d31": 0.3, "d33": 0.3}, "elastic_constants_GPa": {"C11": 158, "C12": 67.6, "C13": 60.5, "C33": 111, "C44": 37.4, "C66": 64.2}}, "ground_state": {"method": "r²SCAN", "program": "dft", "energy_above_hull_meV_per_atom": 1, "magnetic_order": "none"}, "notes_on_the_results": {"notes": ["The longitudinal e is largest in size along any direction 51° from c, at +0.16 C/m². Of that, +0.02 comes from the electrons with the atoms held, and +0.14 from the atoms' shifts, to which the vibration at 117 cm⁻¹ (88% La, by kinetic energy) gives +0.20.", "A plate's most nearly longitudinal thickness vibration has a coupling k² of up to 0.1%, with the plate's normal along (x, y, z) = (0.70, 0.00, 0.72). Along it, the static permittivity with the cell held is 19.5, and the stiffness against stretching is 134 GPa. A shear thickness vibration's k² is up to 0.3%, with the normal along any direction normal to c. Its motion is along (x, y, z) = (0.00, 0.00, 1.00) if the normal lies along x, with an e of 0.15 C/m² in size and a stiffness at zero field of 37.4 GPa. The static permittivity along that normal is 22.6.", "In a film that its substrate holds in the plane, the transverse coefficient e₃₁,f, which is the charge on its faces for a stretch in the plane, is up to 0.14 C/m² in size, with the film's normal along any direction 53° from c. With that normal, e₃₁,f is −0.14 C/m² for a stretch along (x, y, z) = (−0.60, 0.00, 0.80) if the normal lies between x and z, against −0.03 for one across that. Of the −0.14, 0.00 comes from the electrons with the atoms held, and −0.14 from the atoms' shifts, to which the vibration at 117 cm⁻¹ (88% La, by kinetic energy) gives −0.28. The harvesting figure e₃₁,f²/ε is up to 0.10 GPa, with the normal along (x, y, z) = (0.56, 0.56, 0.62), where the film's relative permittivity is 20.3.", "In size, the largest longitudinal d is 1.7 pC/N, along any direction 53° from c. The largest voltage coefficient g of a plate with electrodes on its faces, which is d over the free crystal's permittivity, both along its normal, is 9.7 mV m/N, along any direction 50° from c. The largest shear coefficient of any cut is 4.1 pC/N in size, with the field along any direction normal to c, and the shear in a plane that contains the field. The hydrostatic coefficient, which is the polarisation that an equal pressure on all sides gives, is 0.8 pC/N in size. For a field along the polar axis, in whichever sense gives the larger result, the least of the three principal strain coefficients is 0.3 pC/N. That is no further from zero than its error of 0.8 pC/N, so its sign isn't settled."]}, "run_times": {"this_property": ["r²SCAN DFPT Γ-point phonons, permittivity and Born charges with their ground state (16 atoms, 64 k-points, further k-points of its own for the field's response): 79 s on 16 vCPUs (AMD EPYC).", "r²SCAN single point with Berry-phase polarisation, 3 runs (16 atoms, 144 k-points): 26 to 36 s each on 4 vCPUs (AMD EPYC), summing to 94 s.", "r²SCAN single point with Berry-phase polarisation, 2 runs (16 atoms, 144 k-points): 28 to 29 s each on 16 vCPUs (Intel Xeon).", "Together these used 43 vCPU-minutes."]}}